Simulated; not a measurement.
{"material": "amorphous SiO₂/largely crystalline HfO₂ with an oxide layer of 75% Tc and 25% Nb", "family": "dipole layers between amorphous silica and largely crystalline hafnia", "design": {"dopant": "Nb", "codopant": "Tc", "share": 75}, "added_cations_1e14_per_cm2": {"Nb": 1.81, "Tc": 5.44}, "method": "Learned potentials made this structure. NEP89 quenched the two films, and PET-MAD relaxed them, and then, with every mass set to 25 u, melted the middle of the stack at 5000 K, held it at 3200 K for 4.5 ps, cooled it to 1400 K in 9 ps and then to 100 K, and relaxed it. r²SCAN at 500 eV (PAW, Γ point, dipole correction) then relaxed it for up to 12 steps, towards 0.12 eV/Å. Atoms tagged 0 stayed where the potentials put them, and those tagged 2 moved as one body. The undoped stacks' and crystalline oxides' values were calculated beforehand in the DFT code, with the same PAW files. A threshold shift is the vacuum step of a blank, which is the same stack with a layer of HfO₂, less this stack's. In trials with Tc alone, no chain of bonds joined the silica to the hafnia in 8 of 11 cells. The shift of such a cell is that of two separate faces with the oxide between them, and not of a bonded gate stack.", "check_against_measurements": "This method missed its check: for six elements, differences between mean shifts were 0.32 V off, where 0.25 was allowed and predicting no change gives 0.44. That supports a large change's direction, and not its size. The other quantities are unchecked. No measured shift was compared for Nb. No measured shift was compared for Tc.", "limits": "There is no silicon channel, gate metal or fixed charge, and the layer was put at the interface by hand. The potentials have no explicit long-range electrostatics. PET-MAD's energies favour large dipoles more than r²SCAN's do, so it probably exaggerates differences between layers. The slab's free faces can set its gap. The melt's height is fixed by an assumed volume for each oxide, which the added thickness mostly repeats.", "note": "This is one small glass. Its step scatters from glass to glass by 0.6 to 1.2 V, depending on the layer, so only the mean of many is a prediction. A state's shares are as the DFT code divides it among the atoms, and another division would give other shares.", "zero_of_the_shifts": "The blank only adds HfO₂ to HfO₂, which should shift nothing, yet its vacuum step lies 0.26 ± 0.05 V from that of the stack with no layer, for an unknown cause. So the zero of these shifts is unsure by about that much, and those from the blank were mostly more negative than the measured ones.", "r2SCAN": {"vacuum_step_hafnia_less_silica_eV": -1.281, "slab_gap_eV": 0.859, "highest_filled_state_shares": {"O": 0.93, "Si": 0.07, "Hf": 0.0, "Tc": 0.0, "Nb": 0.0}, "lowest_empty_state_shares": {"O": 0.49, "Si": 0.0, "Hf": 0.02, "Tc": 0.48, "Nb": 0.0}, "threshold_shift_V": -0.359, "largest_force_left_eV_per_angstrom": 0.059, "dopants": {"Nb": {"effective_coordination_number": 3.64, "oxygen_bond_angstrom": 1.851, "share_of_its_oxygens_on_Si": 0.5, "share_of_its_oxygens_on_Hf": 0.25}, "Tc": {"effective_coordination_number": 3.93, "oxygen_bond_angstrom": 1.718, "share_of_its_oxygens_on_Si": 0.04, "share_of_its_oxygens_on_Hf": 0.62}}, "Si_O_Si_bridges": 44, "oxygens_on_one_Si": 7, "O_O_bonds": 0}, "HSE06_on_that_structure": {"vacuum_step_hafnia_less_silica_eV": -1.285, "slab_gap_eV": 1.861}, "structure_from_the_learned_potentials": {"cell_angstrom": [10.5, 10.5, 32.0], "elements": "O O Si O Si O Si O O O O Si O Si O O Si O O O O O O Si O O O O Si O O O Si Si Si O O Si O O Si O Si O O Si Si O O Si O Si Si O Si Si O O O O O O O O O O O Si O O Si Si O O Hf Hf O O O Hf Hf O O O O Hf Hf O Hf O Hf Hf O O O O O O O Hf Hf O O O O O O O O O Hf Hf O O O Hf Hf O O Hf O Hf O O O O Hf O Hf Hf O Hf Hf O O O O O Hf O Hf O O O O O Tc Tc O Tc O Tc Tc Nb O O O O O O O O O O O O O O O O O Tc O Nb O O O O", "tags": "0000110011101101010100000011000010000101101100111010111101000110010010101112212211121221222121112122111121111221121212222122211122211222121212211111111111111111111111111111111111", "positions_angstrom": [[2.664, 7.051, 7.602], [5.564, 3.476, 8.074], [6.219, 0.589, 7.104], [2.446, 10.055, 9.014], [4.339, 4.283, 11.895], [6.14, 0.303, 10.45], [6.163, 3.412, 6.573], [1.375, 8.033, 5.569], [6.49, 1.784, 14.937], [6.73, 6.598, 10.157], [2.091, 9.363, 16.792], [8.824, 4.387, 7.391], [4.917, 5.805, 11.89], [9.541, 0.33, 14.351], [7.292, 1.156, 8.216], [0.699, 5.608, 11.29], [5.41, 6.345, 6.08], [4.097, 7.166, 9.894], [6.736, 7.254, 5.77], [10.447, 9.98, 10.243], [0.376, 8.959, 7.821], [8.032, 5.595, 8.071], [9.531, 3.603, 8.631], [0.558, 3.048, 8.653], [3.46, 4.846, 8.652], [6.916, 9.828, 6.369], [6.087, 8.266, 14.775], [8.458, 1.799, 10.648], [0.179, 8.973, 6.222], [4.008, 6.889, 5.386], [3.392, 2.081, 8.674], [5.607, 4.732, 5.756], [1.222, 4.093, 11.499], [7.649, 8.38, 6.561], [3.836, 6.4, 8.529], [9.908, 4.815, 6.251], [5.872, 1.86, 6.107], [9.572, 9.506, 11.55], [5.21, 6.528, 7.678], [1.315, 7.807, 9.969], [9.687, 3.361, 13.749], [7.77, 8.082, 8.171], [5.354, 7.006, 10.91], [9.357, 6.826, 9.894], [9.162, 8.438, 5.924], [3.307, 0.58, 8.051], [7.952, 6.796, 9.128], [6.93, 1.591, 21.91], [0.288, 3.385, 12.599], [0.934, 4.253, 6.145], [5.06, 3.642, 13.2], [4.21, 3.451, 8.937], [7.361, 1.158, 9.823], [1.44, 1.62, 21.193], [1.048, 9.25, 9.26], [6.489, 9.728, 11.662], [0.987, 2.714, 5.524], [4.69, 3.494, 10.507], [1.383, 4.032, 7.674], [1.86, 5.415, 5.512], [4.829, 0.07, 7.8], [1.161, 3.196, 10.143], [9.568, 0.048, 12.764], [2.594, 0.757, 6.596], [7.766, 3.491, 6.592], [9.666, 1.942, 14.564], [0.278, 0.039, 5.716], [2.464, 6.873, 5.982], [5.529, 8.436, 11.604], [0.528, 1.597, 7.905], [0.163, 7.035, 10.817], [1.073, 1.298, 6.375], [2.357, 9.854, 19.467], [4.857, 8.545, 21.038], [3.78, 10.196, 17.956], [2.495, 8.711, 26.194], [1.024, 8.714, 24.8], [8.522, 2.407, 17.596], [8.995, 8.722, 24.593], [2.496, 1.709, 26.193], [9.047, 8.613, 22.431], [10.189, 8.51, 20.563], [5.021, 10.38, 16.307], [1.349, 10.462, 26.614], [6.367, 3.286, 19.866], [2.496, 5.207, 26.191], [10.412, 3.46, 25.078], [2.51, 3.634, 22.365], [7.749, 5.212, 26.178], [3.794, 6.96, 26.564], [5.158, 6.961, 25.088], [3.277, 1.553, 22.471], [3.792, 10.46, 26.569], [4.942, 3.35, 22.958], [9.433, 2.815, 20.242], [4.819, 10.467, 22.905], [8.995, 1.711, 24.596], [2.053, 3.839, 19.449], [1.027, 5.21, 24.795], [5.156, 10.461, 25.09], [3.734, 5.284, 22.512], [3.163, 9.355, 14.018], [5.243, 5.22, 21.247], [2.857, 1.438, 14.943], [3.741, 8.715, 24.608], [7.462, 4.095, 22.236], [2.385, 10.12, 22.298], [10.233, 7.01, 22.971], [7.317, 9.071, 21.458], [6.271, 8.712, 24.794], [5.16, 3.46, 25.087], [0.984, 10.152, 20.815], [10.196, 10.187, 22.68], [6.273, 1.709, 24.801], [7.623, 6.899, 22.945], [10.414, 6.961, 25.076], [3.555, 8.502, 22.537], [9.046, 6.964, 26.546], [6.603, 10.459, 26.612], [7.748, 8.712, 26.179], [8.999, 5.213, 24.593], [9.111, 4.242, 16.647], [1.348, 3.461, 26.614], [9.044, 10.464, 26.556], [3.745, 1.708, 24.607], [8.268, 6.445, 20.65], [9.894, 6.707, 19.538], [5.242, 10.43, 19.166], [7.75, 1.71, 26.184], [10.41, 10.464, 25.081], [3.793, 3.457, 26.563], [5.819, 10.409, 21.032], [0.823, 3.509, 21.327], [6.273, 5.212, 24.793], [6.604, 3.465, 26.609], [1.351, 6.958, 26.609], [2.581, 6.834, 22.089], [9.044, 3.463, 26.549], [6.333, 7.049, 21.397], [3.745, 5.207, 24.607], [9.044, 5.473, 22.464], [1.027, 1.712, 24.799], [6.605, 6.963, 26.607], [2.911, 1.705, 17.803], [2.732, 4.202, 12.059], [9.965, 4.471, 14.899], [6.201, 3.132, 21.526], [2.136, 0.184, 14.074], [10.334, 0.585, 19.025], [5.752, 7.322, 17.69], [9.897, 8.668, 17.4], [8.955, 1.614, 19.094], [0.942, 8.076, 17.032], [6.615, 3.385, 14.297], [7.998, 9.254, 11.211], [7.673, 0.675, 19.662], [4.207, 8.151, 17.762], [0.516, 3.235, 17.235], [4.551, 1.761, 21.027], [4.966, 6.982, 23.049], [5.585, 6.01, 16.666], [1.881, 0.715, 12.501], [7.319, 4.301, 15.792], [8.152, 3.549, 13.198], [6.092, 6.728, 19.28], [8.326, 10.187, 15.161], [10.198, 3.728, 22.898], [10.211, 8.061, 12.004], [7.047, 8.327, 17.261], [0.052, 5.323, 20.768], [1.274, 7.034, 18.412], [2.16, 3.27, 17.819], [0.874, 7.153, 15.635], [6.344, 9.951, 15.003], [3.06, 4.351, 16.924], [6.3, 10.429, 13.084], [9.286, 5.705, 17.889], [0.502, 10.228, 14.843]]}, "structure_after_r2SCAN": {"cell_angstrom": [10.5, 10.5, 32.0], "elements": "O O Si O Si O Si O O O O Si O Si O O Si O O O O O O Si O O O O Si O O O Si Si Si O O Si O O Si O Si O O Si Si O O Si O Si Si O Si Si O O O O O O O O O O O Si O O Si Si O O Hf Hf O O O Hf Hf O O O O Hf Hf O Hf O Hf Hf O O O O O O O Hf Hf O O O O O O O O O Hf Hf O O O Hf Hf O O Hf O Hf O O O O Hf O Hf Hf O Hf Hf O O O O O Hf O Hf O O O O O Tc Tc O Tc O Tc Tc Nb O O O O O O O O O O O O O O O O O Tc O Nb O O O O", "tags": "0000110011101101010100000011000010000101101100111010111101000110010010101112212211121221222121112122111121111221121212222122211122211222121212211111111111111111111111111111111111", "positions_angstrom": [[2.664, 7.051, 7.602], [5.564, 3.476, 8.074], [6.219, 0.589, 7.104], [2.446, 10.055, 9.014], [4.433, 4.238, 11.919], [6.222, 0.24, 10.444], [6.163, 3.412, 6.573], [1.375, 8.033, 5.569], [6.578, 1.659, 14.898], [6.764, 6.589, 10.158], [2.445, 9.112, 16.843], [8.824, 4.387, 7.391], [4.967, 5.775, 11.895], [9.762, 0.254, 14.356], [7.292, 1.156, 8.216], [0.76, 5.555, 11.277], [5.41, 6.345, 6.08], [4.12, 7.147, 9.904], [6.736, 7.254, 5.77], [10.504, 9.936, 10.254], [0.376, 8.959, 7.821], [8.032, 5.595, 8.071], [9.531, 3.603, 8.631], [0.558, 3.048, 8.653], [3.46, 4.846, 8.652], [6.916, 9.828, 6.369], [6.418, 8.107, 14.561], [8.532, 1.741, 10.632], [0.179, 8.973, 6.222], [4.008, 6.889, 5.386], [3.392, 2.081, 8.674], [5.607, 4.732, 5.756], [1.318, 4.049, 11.477], [7.649, 8.38, 6.561], [3.836, 6.4, 8.529], [9.908, 4.815, 6.251], [5.872, 1.86, 6.107], [9.666, 9.444, 11.564], [5.21, 6.528, 7.678], [1.351, 7.761, 9.934], [9.833, 3.26, 13.704], [7.77, 8.082, 8.171], [5.384, 6.979, 10.91], [9.392, 6.804, 9.887], [9.162, 8.438, 5.924], [3.307, 0.58, 8.051], [7.979, 6.794, 9.126], [7.646, 1.273, 21.818], [0.38, 3.262, 12.518], [0.934, 4.253, 6.145], [5.224, 3.61, 13.199], [4.21, 3.451, 8.937], [7.418, 1.123, 9.813], [2.142, 1.333, 21.047], [1.076, 9.214, 9.247], [6.574, 9.67, 11.652], [0.987, 2.714, 5.524], [4.728, 3.477, 10.501], [1.383, 4.032, 7.674], [1.86, 5.415, 5.512], [4.829, 0.07, 7.8], [1.233, 3.181, 10.109], [9.768, -0.012, 12.774], [2.594, 0.757, 6.596], [7.766, 3.491, 6.592], [9.884, 1.87, 14.588], [0.278, 0.039, 5.716], [2.464, 6.873, 5.982], [5.579, 8.408, 11.607], [0.528, 1.597, 7.905], [0.215, 6.979, 10.796], [1.073, 1.298, 6.375], [2.996, 9.401, 19.532], [5.552, 8.248, 20.904], [4.272, 9.874, 17.995], [3.21, 8.413, 26.071], [1.739, 8.416, 24.677], [9.213, 1.963, 17.5], [9.71, 8.424, 24.47], [3.212, 1.411, 26.07], [9.715, 8.298, 22.334], [10.847, 8.194, 20.518], [5.26, 10.1, 16.235], [2.064, 10.164, 26.491], [7.126, 2.95, 19.751], [3.211, 4.909, 26.068], [11.127, 3.162, 24.955], [3.225, 3.359, 22.2], [8.464, 4.914, 26.055], [4.509, 6.661, 26.44], [5.874, 6.663, 24.965], [3.985, 1.278, 22.364], [4.508, 10.162, 26.446], [5.651, 3.073, 22.834], [10.106, 2.458, 20.142], [5.53, 10.182, 22.757], [9.71, 1.413, 24.473], [2.674, 3.62, 19.248], [1.742, 4.911, 24.672], [5.872, 10.163, 24.967], [4.457, 5.007, 22.38], [3.424, 9.332, 14.104], [5.943, 4.941, 21.079], [3.032, 1.384, 15.114], [4.456, 8.417, 24.485], [8.142, 3.793, 22.133], [3.067, 9.857, 22.278], [10.93, 6.703, 22.853], [8.012, 8.766, 21.316], [6.986, 8.414, 24.671], [5.875, 3.162, 24.964], [1.622, 9.859, 20.835], [10.869, 9.898, 22.6], [6.988, 1.411, 24.678], [8.324, 6.602, 22.802], [11.129, 6.663, 24.953], [4.252, 8.216, 22.409], [9.761, 6.666, 26.423], [7.318, 10.161, 26.489], [8.463, 8.414, 26.056], [9.714, 4.915, 24.47], [9.537, 3.9, 16.579], [2.064, 3.163, 26.491], [9.759, 10.166, 26.433], [4.46, 1.41, 24.484], [8.938, 6.092, 20.533], [10.504, 6.422, 19.403], [5.836, 10.156, 19.06], [8.466, 1.412, 26.061], [11.126, 10.166, 24.958], [4.508, 3.158, 26.44], [6.513, 10.094, 20.895], [1.536, 3.234, 21.186], [6.988, 4.914, 24.67], [7.319, 3.166, 26.486], [2.066, 6.66, 26.486], [3.29, 6.547, 21.979], [9.759, 3.165, 26.426], [7.027, 6.748, 21.247], [4.46, 4.909, 24.484], [9.77, 5.165, 22.34], [1.742, 1.414, 24.676], [7.32, 6.665, 26.484], [3.338, 1.328, 17.859], [2.815, 4.154, 12.081], [10.213, 4.375, 14.818], [6.918, 2.797, 21.416], [2.376, 0.139, 14.174], [11.007, 0.215, 18.956], [6.302, 7.165, 17.544], [10.39, 8.079, 17.691], [9.637, 1.242, 19.02], [1.433, 7.715, 17.003], [6.753, 3.29, 14.373], [8.09, 9.198, 11.258], [8.344, 0.312, 19.576], [4.692, 7.82, 17.767], [1.142, 3.01, 17.037], [5.273, 1.504, 20.92], [5.678, 6.699, 22.915], [6.174, 5.918, 16.439], [2.154, 0.712, 12.615], [7.684, 3.946, 15.916], [8.27, 3.418, 13.245], [6.871, 6.564, 19.068], [8.557, 10.102, 15.158], [10.913, 3.419, 22.76], [10.297, 7.994, 12.005], [7.395, 8.354, 17.042], [0.727, 5.021, 20.638], [1.976, 6.559, 18.188], [2.76, 2.948, 17.658], [1.277, 6.999, 15.501], [6.597, 9.775, 14.925], [3.809, 3.861, 16.737], [6.432, 10.383, 13.074], [9.85, 5.291, 17.855], [0.728, 10.158, 14.882]]}, "run_times": ["melt and quench of 2 cells with the learned potential PET-MAD, 64 runs (178 atoms): 2,289 to 5,426 s each on 4 vCPUs (AMD EPYC, Intel Xeon).", "r²SCAN relaxation, 127 runs (178 atoms): 216 to 880 s each on 16 vCPUs (AMD EPYC, Intel Xeon).", "HSE06 single point, 4 runs (178 atoms): 954 to 1,669 s each on 16 vCPUs (AMD EPYC, Intel Xeon)."]}